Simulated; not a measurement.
{"series": "F–O pairs in conductors", "what_changes": "the host", "about": "These values are gathered from the members' own records, and the series may have further members that aren't given here. A pair of members is compared in the methods that have both. The methods disagree on it if two put it in opposite orders, each by more than any stated margin, and it's otherwise too close to tell if one is within that margin. Signs are counted likewise. A percentage is null where the mean size is within the margin. Agreement between methods doesn't show that they're right.", "quantities": [{"quantity": "the greatest binding energy among the forms calculated, positive where the two attract, in eV", "methods_and_checks": [{"for": ["Al, with F (off-centre in a vacancy of Al) and O (between the sites)"], "about": "Plane-wave PAW DFT in VASP 6.6.1, at 0 K and with no zero-point energy, in one periodic supercell of the ideal crystal. The learned potential PET-MAD proposed starts, and r²SCAN relaxed them. PBEsol and RPBE are single points on those structures, scaled to each one's own volume, and might themselves prefer others. r²SCAN is corrected to a denser k-mesh, on which the other two ran self-consistently. All three share r²SCAN's correction for elastic images. Against five measured pairs of substitutional metals in Cu and Ag, r²SCAN's mean error is 0.03 eV (29%), and it missed our mark on their differences, so close members may be out of order. It binds six measured pairs with interstitial guests in Nb and Ta 8 to 80% too weakly, which met our mark for two interstitials, and missed it for an interstitial with a substitutional guest. Compounds haven't been checked. In three tests in Al and Cu, a larger cell moved r²SCAN's values by 0.001 to 0.08 eV (2 to 60%)."}, {"for": ["Cu, with F (in place of Cu) and O (between the sites)", "CuAl₂, with F (between the sites) and O (between the sites)", "Ir, with F (off-centre in a vacancy of Ir) and O (off-centre in a vacancy of Ir)", "Mo, with F (off-centre in a vacancy of Mo) and O (between the sites)", "NiAl, with F (off-centre in a vacancy of Ni) and O (off-centre in a vacancy of Ni)", "NiSi, with F (off-centre in a vacancy of Si) and O (off-centre in a vacancy of Ni)", "Rh, with F (off-centre in a vacancy of Rh) and O (between the sites)", "Ru, with F (off-centre in a vacancy of Ru) and O (between the sites)", "RuAl, with F (off-centre in a vacancy of Ru) and O (between the sites)"], "about": "Plane-wave PAW DFT in VASP 6.6.1, at 0 K and with no zero-point energy, in one periodic supercell of the ideal crystal. The learned potential PET-MAD proposed starts, and r²SCAN relaxed them. PBEsol and RPBE are single points on those structures, scaled to each one's own volume, and might themselves prefer others. All three share r²SCAN's corrections for a denser k-mesh and for elastic images. Against five measured pairs of substitutional metals in Cu and Ag, r²SCAN's mean error is 0.03 eV (29%), and it missed our mark on their differences, so close members may be out of order. It binds six measured pairs with interstitial guests in Nb and Ta 8 to 80% too weakly, which met our mark for two interstitials, and missed it for an interstitial with a substitutional guest. Compounds haven't been checked. In three tests in Al and Cu, a larger cell moved r²SCAN's values by 0.001 to 0.08 eV (2 to 60%)."}, {"for": ["fcc-Co, with F (off-centre in a vacancy of Co) and O (between the sites)"], "about": "Plane-wave PAW DFT in VASP 6.6.1, at 0 K and with no zero-point energy, in one periodic supercell of the ideal crystal. The learned potential PET-MAD proposed starts, and r²SCAN relaxed them. PBEsol and RPBE are single points on those structures, scaled to each one's own volume, and might themselves prefer others. All three share r²SCAN's corrections for a denser k-mesh and for elastic images. Against five measured pairs of substitutional metals in Cu and Ag, r²SCAN's mean error is 0.03 eV (29%), and it missed our mark on their differences, so close members may be out of order. It binds six measured pairs with interstitial guests in Nb and Ta 8 to 80% too weakly, which met our mark for two interstitials, and missed it for an interstitial with a substitutional guest. Compounds haven't been checked. In three tests in Al and Cu, a larger cell moved r²SCAN's values by 0.001 to 0.08 eV (2 to 60%). r²SCAN overstates cobalt's moment, which may shift these energies. In this host it often binds close pairs with C or N far more strongly than the other two methods, by enough to change the sign."}], "members": [{"member": "Al, with F (off-centre in a vacancy of Al) and O (between the sites)", "note": "r²SCAN's are 2.33 Å apart. Its own record lists doubts.", "r²SCAN": 0.353, "PBEsol": 0.292, "RPBE": 0.273}, {"member": "Cu, with F (in place of Cu) and O (between the sites)", "note": "r²SCAN's are 2.48 Å apart. Its own record lists doubts.", "r²SCAN": 0.765, "PBEsol": 0.737, "RPBE": 0.631}, {"member": "CuAl₂, with F (between the sites) and O (between the sites)", "note": "r²SCAN's are 2.94 Å apart. Its own record lists doubts.", "r²SCAN": 0.326, "PBEsol": 0.288, "RPBE": 0.275}, {"member": "Ir, with F (off-centre in a vacancy of Ir) and O (off-centre in a vacancy of Ir)", "note": "r²SCAN's are 2.28 Å apart. Its own record lists doubts.", "r²SCAN": 1.489, "PBEsol": 1.365, "RPBE": 1.38}, {"member": "Mo, with F (off-centre in a vacancy of Mo) and O (between the sites)", "note": "r²SCAN's are 2.43 Å apart. Its own record lists doubts.", "r²SCAN": 2.653, "PBEsol": 2.657, "RPBE": 2.461}, {"member": "NiAl, with F (off-centre in a vacancy of Ni) and O (off-centre in a vacancy of Ni)", "note": "r²SCAN's are 2.57 Å apart. Its own record lists doubts.", "r²SCAN": 1.189, "PBEsol": 1.05, "RPBE": 0.989}, {"member": "NiSi, with F (off-centre in a vacancy of Si) and O (off-centre in a vacancy of Ni)", "note": "r²SCAN's are 2.47 Å apart. Its own record lists doubts.", "r²SCAN": 0.995, "PBEsol": 0.963, "RPBE": 0.952}, {"member": "Rh, with F (off-centre in a vacancy of Rh) and O (between the sites)", "note": "r²SCAN's are 2.22 Å apart. Its own record lists doubts.", "r²SCAN": 1.224, "PBEsol": 1.349, "RPBE": 1.179}, {"member": "Ru, with F (off-centre in a vacancy of Ru) and O (between the sites)", "note": "r²SCAN's are 2.15 Å apart. Its own record lists doubts.", "r²SCAN": 2.151, "PBEsol": 2.26, "RPBE": 2.048}, {"member": "RuAl, with F (off-centre in a vacancy of Ru) and O (between the sites)", "note": "r²SCAN's are 2.60 Å apart. Its own record lists doubts.", "r²SCAN": 1.216, "PBEsol": 1.178, "RPBE": 1.196}, {"member": "fcc-Co, with F (off-centre in a vacancy of Co) and O (between the sites)", "note": "r²SCAN's are 2.43 Å apart. Its own record lists doubts.", "r²SCAN": 1.232, "PBEsol": 1.159, "RPBE": 1.038}], "agreement": {"margin": 0.02, "all methods": {"on_each_member's_sign": {"agree": 11, "disagree": 0}, "on_each_pair's_order": {"agree": 50, "disagree": 0, "too_close_to_tell": 5}}, "PBEsol against r²SCAN": {"on_each_member's_sign": {"agree": 11, "disagree": 0}, "on_each_pair's_order": {"agree": 50, "disagree": 0, "too_close_to_tell": 5}, "mean_difference": -0.0268, "mean_absolute_difference_as_percent_of_the_mean_size": 5.7, "mean_absolute_difference_in_changes_between_members_as_percent_of_their_mean_size": 11.9}, "RPBE against r²SCAN": {"on_each_member's_sign": {"agree": 11, "disagree": 0}, "on_each_pair's_order": {"agree": 51, "disagree": 0, "too_close_to_tell": 4}, "mean_difference": -0.106, "mean_absolute_difference_as_percent_of_the_mean_size": 8.6, "mean_absolute_difference_in_changes_between_members_as_percent_of_their_mean_size": 9.9}}}, {"quantity": "the binding energy of the closest form calculated (r²SCAN's lowest of any within 0.15 Å of the least distance), positive where the two attract, in eV", "methods_and_checks": [{"for": ["Al, with F (off-centre in a vacancy of Al) and O (between the sites)"], "about": "Plane-wave PAW DFT in VASP 6.6.1, at 0 K and with no zero-point energy, in one periodic supercell of the ideal crystal. The learned potential PET-MAD proposed starts, and r²SCAN relaxed them. PBEsol and RPBE are single points on those structures, scaled to each one's own volume, and might themselves prefer others. r²SCAN is corrected to a denser k-mesh, on which the other two ran self-consistently. All three share r²SCAN's correction for elastic images. Against five measured pairs of substitutional metals in Cu and Ag, r²SCAN's mean error is 0.03 eV (29%), and it missed our mark on their differences, so close members may be out of order. It binds six measured pairs with interstitial guests in Nb and Ta 8 to 80% too weakly, which met our mark for two interstitials, and missed it for an interstitial with a substitutional guest. Compounds haven't been checked. In three tests in Al and Cu, a larger cell moved r²SCAN's values by 0.001 to 0.08 eV (2 to 60%)."}, {"for": ["Cu, with F (in place of Cu) and O (between the sites)", "CuAl₂, with F (between the sites) and O (between the sites)", "Ir, with F (off-centre in a vacancy of Ir) and O (off-centre in a vacancy of Ir)", "Mo, with F (off-centre in a vacancy of Mo) and O (between the sites)", "NiAl, with F (off-centre in a vacancy of Ni) and O (off-centre in a vacancy of Ni)", "NiSi, with F (off-centre in a vacancy of Si) and O (off-centre in a vacancy of Ni)", "Rh, with F (off-centre in a vacancy of Rh) and O (between the sites)", "Ru, with F (off-centre in a vacancy of Ru) and O (between the sites)", "RuAl, with F (off-centre in a vacancy of Ru) and O (between the sites)"], "about": "Plane-wave PAW DFT in VASP 6.6.1, at 0 K and with no zero-point energy, in one periodic supercell of the ideal crystal. The learned potential PET-MAD proposed starts, and r²SCAN relaxed them. PBEsol and RPBE are single points on those structures, scaled to each one's own volume, and might themselves prefer others. All three share r²SCAN's corrections for a denser k-mesh and for elastic images. Against five measured pairs of substitutional metals in Cu and Ag, r²SCAN's mean error is 0.03 eV (29%), and it missed our mark on their differences, so close members may be out of order. It binds six measured pairs with interstitial guests in Nb and Ta 8 to 80% too weakly, which met our mark for two interstitials, and missed it for an interstitial with a substitutional guest. Compounds haven't been checked. In three tests in Al and Cu, a larger cell moved r²SCAN's values by 0.001 to 0.08 eV (2 to 60%)."}, {"for": ["fcc-Co, with F (off-centre in a vacancy of Co) and O (between the sites)"], "about": "Plane-wave PAW DFT in VASP 6.6.1, at 0 K and with no zero-point energy, in one periodic supercell of the ideal crystal. The learned potential PET-MAD proposed starts, and r²SCAN relaxed them. PBEsol and RPBE are single points on those structures, scaled to each one's own volume, and might themselves prefer others. All three share r²SCAN's corrections for a denser k-mesh and for elastic images. Against five measured pairs of substitutional metals in Cu and Ag, r²SCAN's mean error is 0.03 eV (29%), and it missed our mark on their differences, so close members may be out of order. It binds six measured pairs with interstitial guests in Nb and Ta 8 to 80% too weakly, which met our mark for two interstitials, and missed it for an interstitial with a substitutional guest. Compounds haven't been checked. In three tests in Al and Cu, a larger cell moved r²SCAN's values by 0.001 to 0.08 eV (2 to 60%). r²SCAN overstates cobalt's moment, which may shift these energies. In this host it often binds close pairs with C or N far more strongly than the other two methods, by enough to change the sign."}], "members": [{"member": "Al, with F (off-centre in a vacancy of Al) and O (between the sites)", "note": "r²SCAN's are 2.33 Å apart. Its own record lists doubts.", "r²SCAN": 0.353, "PBEsol": 0.292, "RPBE": 0.273}, {"member": "Cu, with F (in place of Cu) and O (between the sites)", "note": "r²SCAN's are 2.48 Å apart. Its own record lists doubts.", "r²SCAN": 0.765, "PBEsol": 0.737, "RPBE": 0.631}, {"member": "CuAl₂, with F (between the sites) and O (between the sites)", "note": "r²SCAN's are 2.94 Å apart. Its own record lists doubts.", "r²SCAN": 0.326, "PBEsol": 0.288, "RPBE": 0.275}, {"member": "Ir, with F (off-centre in a vacancy of Ir) and O (off-centre in a vacancy of Ir)", "note": "r²SCAN's are 2.28 Å apart. Its own record lists doubts.", "r²SCAN": 1.489, "PBEsol": 1.365, "RPBE": 1.38}, {"member": "Mo, with F (off-centre in a vacancy of Mo) and O (between the sites)", "note": "r²SCAN's are 2.23 Å apart. Its own record lists doubts.", "r²SCAN": 2.141, "PBEsol": 2.142, "RPBE": 1.994}, {"member": "NiAl, with F (off-centre in a vacancy of Ni) and O (off-centre in a vacancy of Ni)", "note": "r²SCAN's are 2.40 Å apart. Its own record lists doubts.", "r²SCAN": 1.154, "PBEsol": 0.961, "RPBE": 0.975}, {"member": "NiSi, with F (off-centre in a vacancy of Si) and O (off-centre in a vacancy of Ni)", "note": "r²SCAN's are 2.47 Å apart. Its own record lists doubts.", "r²SCAN": 0.995, "PBEsol": 0.963, "RPBE": 0.952}, {"member": "Rh, with F (off-centre in a vacancy of Rh) and O (between the sites)", "note": "r²SCAN's are 2.22 Å apart. Its own record lists doubts.", "r²SCAN": 1.224, "PBEsol": 1.349, "RPBE": 1.179}, {"member": "Ru, with F (off-centre in a vacancy of Ru) and O (between the sites)", "note": "r²SCAN's are 2.15 Å apart. Its own record lists doubts.", "r²SCAN": 2.151, "PBEsol": 2.26, "RPBE": 2.048}, {"member": "RuAl, with F (off-centre in a vacancy of Ru) and O (between the sites)", "note": "r²SCAN's are 2.60 Å apart. Its own record lists doubts.", "r²SCAN": 1.216, "PBEsol": 1.172, "RPBE": 1.196}, {"member": "fcc-Co, with F (off-centre in a vacancy of Co) and O (between the sites)", "note": "r²SCAN's are 2.43 Å apart. Its own record lists doubts.", "r²SCAN": 1.232, "PBEsol": 1.159, "RPBE": 1.038}], "agreement": {"margin": 0.02, "all methods": {"on_each_member's_sign": {"agree": 11, "disagree": 0}, "on_each_pair's_order": {"agree": 48, "disagree": 0, "too_close_to_tell": 7}}, "PBEsol against r²SCAN": {"on_each_member's_sign": {"agree": 11, "disagree": 0}, "on_each_pair's_order": {"agree": 48, "disagree": 0, "too_close_to_tell": 7}, "mean_difference": -0.0325, "mean_absolute_difference_as_percent_of_the_mean_size": 6.3, "mean_absolute_difference_in_changes_between_members_as_percent_of_their_mean_size": 14.9}, "RPBE against r²SCAN": {"on_each_member's_sign": {"agree": 11, "disagree": 0}, "on_each_pair's_order": {"agree": 50, "disagree": 0, "too_close_to_tell": 5}, "mean_difference": -0.1, "mean_absolute_difference_as_percent_of_the_mean_size": 8.5, "mean_absolute_difference_in_changes_between_members_as_percent_of_their_mean_size": 10.1}}}]}